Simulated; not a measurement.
{"formula": "Ti3TaNi12", "space_group": "P4/mmm", "property": "plasma frequency and Fermi velocity", "method": {"name": "r²SCAN", "program": "The DFT code and BoltzTraP2 26.3.1", "known_error": "In our tests on 28 metals, its plasma frequencies missed the measured ones by 13% in the median and were mostly too high, most of all in the magnets Fe and FeSn, at 1.7 and 2.6 times the measured."}, "notes": ["BoltzTraP2 interpolated the bands from 128 irreducible k-points. The sums over the Fermi surface are at 300 K, without spin–orbit coupling. The plasma frequency is Drude's, unscreened. All electrons are taken to have one mean free path λ, which isn't calculated. Correlations that make electrons heavier are left out."], "values": {"plasma_frequency_eV": 2.5, "rms_fermi_velocity_1e5_m_per_s": 2.03, "resistivity_times_mean_free_path_1e-16_ohm_m2": 18.1, "lowest_plasma_frequency_eV": 2.3, "highest_plasma_frequency_eV": 2.6, "resistivity_times_mean_free_path_along_best_axis_1e-16_ohm_m2": 15.7, "resistivity_times_mean_free_path_along_worst_axis_1e-16_ohm_m2": 26.2}, "structure": {"cell": {"a": 3.593, "c": 14.356}, "sites": [["Ti", "1a", 0, 0, 0], ["Ti", "2g", 0, 0, 0.2458], ["Ta", "1b", 0, 0, 0.5], ["Ni", "1c", 0.5, 0.5, 0], ["Ni", "1d", 0.5, 0.5, 0.5], ["Ni", "2h", 0.5, 0.5, 0.2488], ["Ni", "4i", 0, 0.5, 0.1239], ["Ni", "4i", 0, 0.5, 0.3727]], "relaxed_in": "r²SCAN", "starting_structure": "a calculated one from the Alexandria database"}, "ground_state": {"method": "r²SCAN", "program": "dft", "energy_above_hull_meV_per_atom": 56, "magnetic_order": "none"}, "notes_on_the_results": {"notes": ["The plasma frequency is 2.60 eV in the ab plane and 2.30 along c, with a root mean square of 2.50. On their own k-mesh, these sums have 0.67 states per eV and atom at the Fermi level.", "The resistivity times λ is 15.7 × 10⁻¹⁶ Ω m² in the ab plane and 26.2 along c, with a harmonic mean of 18.1."]}, "run_times": {"this_property": ["r²SCAN single point with band energies, 3 runs (16 atoms, 256 k-points): from 12 s (bands at 56 k-points) to 65 s (bands at 320 k-points) on 16 vCPUs (Intel Xeon), summing to 96 s.", "BoltzTraP2, band interpolation and Boltzmann transport, 2 runs (16 atoms, 14 bands): 8 s (56 irreducible k-points) and 9 s (128 irreducible k-points) on 4 vCPUs (AMD EPYC).", "Together these used 27 vCPU-minutes."]}}